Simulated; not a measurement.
{"formula": "Cu2HfSe3", "space_group": "P2_1/m", "property": "one free layer's structure and bands, and the energy to peel it off the crystal", "method": {"name": "r²SCAN+rVV10, with HSE06 for the gap that is marked so", "program": "dft", "known_error": "In our tests its exfoliation energies lay within the wide scatter of measurements for three crystals and 35% under the one measurement for a fourth, the gaps of 11 monolayers were on average a fifth narrower than tunnelling spectra give on a substrate (which itself narrows them), and the ionisation energies of three dichalcogenides were within 0.15 eV of the usual values on a substrate, so that with the narrow gaps their affinities came out 0.4 to 0.6 eV too large, while wide-gap BN's ionisation energy was 1.5 eV too small. Those tests were all without HSE06."}, "notes": ["The layer's other figures leave out spin–orbit coupling.", "The shortest contact between the crystal's layers is Se–Se.", "The layer was relaxed with about 14 Å of vacuum between its images, keeping its symmetry, and wasn't tested for distortions or unstable vibrations. Its cell is converged to about 0.3% by its stress, with any steps made between relaxations in fixed cells.", "The space group and the ground state are the bulk crystal's, as are the sizes of the errors in the later notes, though their warnings about the method hold for the layer too.", "The remaining notes are on the crystal's structure and ground state.", "r²SCAN+rVV10 puts Cu's and Ag's filled d levels too high, so such a compound's gap is typically 0.6 to 1.1 eV too narrow, and can close."], "caution": "Some of these results are doubtful; see the notes after them.", "values": {"exfoliation_energy_meV_per_Å2": 18.4, "exfoliation_energy_meV_per_atom": 63, "layer_band_gap_eV": 0.59, "layer_gap_is_direct": true, "layer_valence_top_at": "Γ", "layer_conduction_bottom_at": "Γ", "layer_band_gap_hse06_eV": 1.16, "layer_band_gap_with_spin_orbit_eV": 0.59, "layer_ionisation_energy_eV": 4.95, "layer_electron_affinity_eV": 4.36, "layer_magnetic_order": "none", "layer_thickness_between_outermost_nuclei_Å": 3.44, "layer_strain_when_freed_percent": 0.0, "layer_spacing_in_the_crystal_Å": 6.25, "shortest_contact_between_layers_Å": 3.67}, "structure": {"free_layer": {"layer_group_in_its_standard_setting": "p2_1/m11", "cell": {"a": 3.747, "b": 10.994, "gamma": 90.0}, "columns": ["element", "x", "y", "height_Å"], "atoms": [["Cu", 0.75, 0.9642, -0.795], ["Cu", 0.25, 0.418, -0.031], ["Cu", 0.75, 0.5819, 0.031], ["Cu", 0.25, 0.0358, 0.795], ["Hf", 0.75, 0.2179, -0.277], ["Hf", 0.25, 0.7821, 0.277], ["Se", 0.25, 0.0859, -1.721], ["Se", 0.75, 0.4106, -1.598], ["Se", 0.75, 0.7526, -1.568], ["Se", 0.25, 0.2474, 1.568], ["Se", 0.25, 0.5894, 1.598], ["Se", 0.75, 0.9141, 1.721]], "relaxed_in": "r²SCAN+rVV10"}, "bulk_crystal": {"cell": {"a": 7.028, "b": 3.747, "c": 9.978, "beta": 101.55}, "sites": [["Cu", "2e", 0.0574, 0.25, 0.4256], ["Cu", "2e", 0.5827, 0.25, 0.0827], ["Hf", "2e", 0.243, 0.25, 0.7073], ["Se", "2e", 0.5869, 0.25, 0.8355], ["Se", "2e", 0.7216, 0.25, 0.491], ["Se", "2e", 0.9357, 0.25, 0.1762]], "relaxed_in": "r²SCAN+rVV10", "starting_structure": "a calculated one from the Alexandria database"}}, "ground_state": {"method": "r²SCAN+rVV10", "program": "dft", "energy_above_hull_meV_per_atom": 44, "magnetic_order": "none"}, "notes_on_the_results": {"notes": ["Where the edges lie is less sure than the gap, since other valleys may come close.", "In HSE06, by the DFT code, at the same positions and without spin–orbit coupling, the layer's gap is 1.16 eV, direct or nearly so. The crystal's gap in HSE06 is 1.11 eV.", "In the DFT code's r²SCAN+rVV10, the layer's gap is 0.59 eV with spin–orbit coupling and 0.59 eV without.", "The remaining notes are on the crystal's structure and ground state.", "The crystal lies 44 meV per atom above another structure of this formula, one built by analogy with a form of Cu₂HfTe₃, in space group C2/m."]}, "run_times": {"this_property": ["r²SCAN+rVV10 single point, 9 runs (12 atoms, 162 k-points): 10 to 21 s each on 16 vCPUs (AMD EPYC), summing to 2.2 min.", "r²SCAN+rVV10 single point, 3 runs (12 atoms, cell with vacuum): from 17 s (27 k-points) to 23 s (20 k-points) on 4 vCPUs (AMD EPYC), summing to 60 s.", "r²SCAN+rVV10 relaxation in a fixed cell, 3 runs (12 atoms, 27 k-points, cell with vacuum): from 12 s to 17 s (both of those: 6 steps) on 16 vCPUs (AMD EPYC), summing to 43 s.", "r²SCAN+rVV10 single point with band energies, 4 runs (12 atoms, 27 k-points, cell with vacuum): from 9 s (bands at 12 k-points) to 28 s (bands at 76 k-points) on 16 vCPUs (AMD EPYC), summing to 75 s.", "HSE06 single point with band energies (12 atoms, 18 k-points, bands at 1 k-point, cell with vacuum): 27 s on 32 vCPUs (AMD EPYC).", "HSE06 single point with band energies (12 atoms, 70 k-points, bands at 5 k-points): 39 s on 16 vCPUs (AMD EPYC).", "r²SCAN+rVV10+SOC single point with band energies (12 atoms, 20 k-points, bands at 14 k-points, cell with vacuum): 32 s on 16 vCPUs (AMD EPYC).", "Together these used 1.7 vCPU-hours."]}}